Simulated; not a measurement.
{"formula": "PdSb", "space_group": "P6_3/mmc", "property": "electric field gradients and quadrupole couplings", "method": {"name": "r²SCAN", "program": "dft", "known_error": "In our tests on 74 crystals, 83 quadrupole couplings of various elements lay typically 10% from the measured ones, and within 25% four times in five, though small ones can be far off."}, "notes": ["The gradients are for atoms at rest. Vzz is the tensor's principal value of largest size. A coupling is the size of eQVzz/h, for the isotope's tabulated quadrupole moment Q (Stone, IAEA, INDC(NDS)-0833, 2021).", "Spin–orbit coupling is left out, which can move the gradients at and beside Sb. In our tests it moved some heavy elements' by next to nothing, and Bi's in Bi₂Se₃ by over half."], "structure": {"cell": {"a": 4.11, "c": 5.641}, "sites": [["Pd", "2a", 0, 0, 0], ["Sb", "2c", "1/3", "2/3", 0.25]], "relaxed_in": "r²SCAN", "starting_structure": "a measured one from the Crystallography Open Database"}, "values": {"sites": {"Pd": {"Vzz_1e21_V_per_m2": null}, "Sb": {"Vzz_1e21_V_per_m2": 5.16, "asymmetry": 0.0, "Vzz_axis": "along c", "isotope": "121Sb", "quadrupole_coupling_size_MHz": 67.8, "highest_NQR_line_MHz": 20.3}}}, "ground_state": {"method": "r²SCAN", "program": "dft", "energy_above_hull_meV_per_atom": 0, "magnetic_order": "none"}, "notes_on_the_results": {"notes": ["In 10²¹ V/m², Vzz comes out as −4.42 (asymmetry 0.00) at Pd. That isn't given as a value, since it's what is left of large parts that cancel, on which our codes have disagreed.", "By Löwdin's projections, Sb's p orbital along the axis of Vzz holds 1.07 electrons, and the two across it 1.11 each on average. These counts move charge from anions to cations, so they compare only between sites with like neighbours, and to about 0.03 electron. So small an imbalance says little about the gradient."]}, "run_times": {"this_property": ["r²SCAN single point with electric field gradients (4 atoms, 14,580 k-points): 9 s on 16 vCPUs (AMD EPYC).", "r²SCAN single point with electric field gradients (4 atoms, 6,000 k-points): 8 s on 4 vCPUs (AMD EPYC).", "r²SCAN single point (4 atoms, 3,072 k-points): 9 s on 4 vCPUs (AMD EPYC).", "Together these used 3.5 vCPU-minutes."]}}